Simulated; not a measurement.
{"formula": "KNaSO4", "space_group": "P-3m1", "property": "surface energy and band edges", "of": {"face": "(0 1 -1 1)", "termination": "half a plane of Na, with KO2 at 0.69 Å beneath it as cut"}, "method": {"name": "r²SCAN on a slab", "program": "dft"}, "notes": ["The cut leaves half of one plane on each side, and a face that ends in a whole plane can have very different values.", "The cut breaks 14.5 Na–O (2.36 to 3.23 Å) and 12.4 K–O (2.51 to 2.82 Å) bonds per nm², for the two new faces together.", "The slab is bare and stoichiometric. A learned potential (PET-OMat) chose its cut and starting positions, from which r²SCAN relaxed it, with its middle held.", "The remaining notes are on the crystal's structure and ground state.", "A real form can lie above another if it is made at high pressure or temperature. DFT can also misrank two forms, as r²SCAN puts rutile above anatase, and hcp Co above bcc.", "The gap in r²SCAN is typically 20 to 30% too narrow, by our tests."], "caution": "Some of these results are doubtful; see the notes after them.", "structure": {"cell": {"a": 5.584, "c": 7.15}, "sites": [["K", "2d", "1/3", "2/3", 0.1629], ["Na", "1a", 0, 0, 0], ["Na", "1b", 0, 0, 0.5], ["S", "2d", "1/3", "2/3", 0.7175], ["O", "2d", "1/3", "2/3", 0.5139], ["O", "6i", 0.1888, 0.8112, 0.7912]], "relaxed_in": "r²SCAN", "starting_structure": "a calculated one from the Materials Project", "slab": {"atoms": 140, "thickness_A": 20.0, "surface_cell": {"a": 9.07, "b": 11.17, "gamma": 72.1}}}, "values": {"surface_energy_J_per_m2": null, "ionisation_energy_eV": null, "electron_affinity_eV": null}, "ground_state": {"method": "r²SCAN", "program": "dft", "energy_above_hull_meV_per_atom": 34, "magnetic_order": "none"}, "notes_on_the_results": {"notes": ["More than 3.5 Å below the face, neighbouring atoms move 0.7 Å against each other as the slab relaxes, so it may no longer be a piece of this crystal. So its figures are unreliable, and none is given as a value.", "The remaining notes are on the crystal's structure and ground state.", "Another structure of this formula, one from the Materials Project in space group P3m1, lies 20 meV per atom below the crystal."], "on_the_method": {"known_error": "None applies, since it gives no value."}}, "run_times": {"this_property": ["The learned potential PET-OMat, first guess at the structure, which DFT may not use (14 atoms): 9 s on 4 vCPUs (AMD EPYC).", "The learned potential PET-OMat, screening and relaxations of candidate slabs, 3 runs (at most 128 atoms): from 3.4 min (1 face) to 13 min (12 faces) on 16 vCPUs (Intel Xeon), summing to 23 min.", "r²SCAN relaxation in a fixed cell, 6 runs (cell with vacuum): from 20 s (56 atoms, 6 k-points, 7 steps) to 1.9 min (140 atoms, 4 k-points, 13 steps) on 16 vCPUs (AMD EPYC), summing to 5.1 min.", "r²SCAN single point, 6 runs (cell with vacuum): from 17 s (56 atoms, 8 k-points) to 44 s (140 atoms, 6 k-points) on 16 vCPUs (AMD EPYC), summing to 2.9 min.", "r²SCAN single point, 4 runs: from 13 s (14 atoms, 72 k-points) to 47 s (28 atoms, 36 k-points) on 4 vCPUs (Intel Xeon), summing to 1.9 min.", "r²SCAN single point with band energies, 3 runs (cell with vacuum): from 84 s (140 atoms, 6 k-points, bands at 14 k-points) to 95 s (84 atoms, 8 k-points, bands at 18 k-points) on 16 vCPUs, summing to 4.5 min.", "r²SCAN single point with band energies (14 atoms, 36 k-points, bands at 1 k-point): 5 s on 4 vCPUs (Intel Xeon).", "HSE06 single point with band energies (14 atoms, 36 k-points, bands at 2 k-points): 9 s on 16 vCPUs (AMD EPYC).", "HSE06 single point (56 atoms, 3 k-points, cell with vacuum): 28 s on 16 vCPUs (AMD EPYC).", "Together these used 9.8 vCPU-hours.", "These runs were for 3 cuts of its faces together."]}}